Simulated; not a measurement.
{"material": "Im-3m Nb(110) on P6₃/mmc Pt₂B(10-10)", "family": "joints between two conductors", "design": {"substrate": "Pt2B", "film": "Nb", "fit": 1}, "method": "One abrupt interface between two stoichiometric slabs in vacuum, at 0 K, with the film strained to the substrate. Indices are on the axes of each space group's standard setting. Each crystal was relaxed beforehand in r²SCAN+rVV10 in VASP. The learned potential PET-MAD ranked its faces and endings, and with D3 chose the arrangement, and but for magnetic metals and some other magnets set the film's thinning and inner displacements and each slab's far face, which DFT holds as they are. r²SCAN+rVV10 in our DFT code (PAW, 480 eV, dipole correction) relaxed up to 6 Å on each side of the interface, and the same atoms of each slab alone, for up to three pairs of endings. The values are those of the pair with the highest work of separation less the cost of its two cuts, which is the potential's less what the bare slabs gain in DFT.", "check_against_measurements": {"summary": "The works were compared with published values for 30 pairs. The 6 pairs of solid elements, whose values rest on estimated surface energies, were 0.27 J/m² off (root mean square), but the 24 of a metal on a carbide, nitride or boride, mostly measured as liquid drops and then raised by 28% (the median by which the solid metals' calculated surface energies exceed their liquids' measured surface tensions), were 1.3 J/m² too high on average, and their differences hardly beat predicting none (1.15 against 1.26 J/m²). The work functions of 41 faces, nearly all of elements, were 0.31 eV off, and 0.11 eV too low on average. Works between other compounds, and the distance, are unchecked. About a fifth of the library was added after this comparison: most of its magnets, ordered alloys and semimetals, every crystal of over 24 atoms, and those with Pr, Nd or a noble gas.", "properties": {"work of separation": {"bar": "missed, with an error in a change of 1.18 J/m², against a bar of 0.45 and 1.44 for predicting no change", "least_change_taken_as_resolved": "1.45 J/m²"}, "contact potential": {"bar": "missed, with an error in a change of 0.41 eV, against a bar of 0.30 and 0.82 for predicting no change", "least_change_taken_as_resolved": "0.45 eV"}}}, "warnings": ["Nothing tests how far the two crystals would react in time, or whether this interface could be grown. Other faces, endings or oxygen contents can give very different values."], "substrate": {"formula": "Pt2B", "space_group": "P6_3/mmc", "lattice_lengths_A": [2.923, 2.923, 10.326], "face": "(10-10)", "cells_in_the_ending": 1, "outer_planes_before_relaxing": "Pt₂B, Pt₂B at 0.8 Å, Pt₂B at 2.5 Å", "on_the_relaxed_bare_face": "each element's outermost atom lies at a depth of 0.0 Å for B and 0.3 Å for Pt", "bare_work_function_eV": 5.49}, "film": {"formula": "Nb", "space_group": "Im-3m", "lattice_lengths_A": [3.294, 3.294, 3.294], "face": "(110)", "cells_in_the_ending": 1, "outer_planes_before_relaxing": "Nb, Nb at 2.3 Å", "note": "The lattice lengths are the unstrained crystal's, and the bare levels the strained film's.", "bare_work_function_eV": 4.7}, "fit": "16 cells of Nb(110) on 4 of Pt₂B(10-10), with [1-13] along [1-21-3], in 120.7 Å² and 200 atoms; the film is strained by +0.6% and −2.2% in the plane and +1.5% along its normal", "values": {"work_of_separation_J_per_m2": 4.54, "shortest_distance_across_A": 2.31, "contact_potential_eV": -0.78}, "standard_errors": {}, "definitions": {"work_of_separation_J_per_m2": "The energy to part the interface into two relaxed slabs, with the film still strained.", "shortest_distance_across_A": "The shortest distance between an atom of the substrate and one of the film.", "contact_potential_eV": "The film's work function less the substrate's, on the bare faces that join."}, "search": ["the learned potential PET-MAD, with D3's dispersion, relaxed 32 placings, and has a work of separation of 4.66 J/m² for this one", "Pt₂B ends, before relaxing and in one cell of its face, in Pt₂B, Pt₂B at 0.8 Å, Pt₂B at 2.5 Å"], "other_endings": [], "bonding": "shortest distance across 2.31 Å (Nb–B, the film's atom first); contacts within 1.17 times their covalent radii and 0.7 Å of both atoms' shortest: Nb–B 9.9 per nm² at 2.31–2.61 Å, Nb–Pt 26.5 per nm² at 2.52–3.21 Å", "structure": {"cell_A": [[2.923, 10.326, 0.0], [-11.693, 0.0, 0.0], [0.0, 0.0, 35.84]], "symbols": "Pt Pt B Pt Pt B Pt Pt B Pt Pt B Pt Pt B Pt Pt B Pt Pt B Pt Pt B Pt Pt B Pt Pt B Pt Pt B Pt Pt B Pt Pt B Pt Pt B Pt Pt B Pt Pt B Pt Pt B Pt Pt B Pt Pt B Pt Pt B Pt Pt B Pt Pt B Pt Pt B Pt Pt B Pt Pt B Pt Pt B Pt Pt B Pt Pt B Pt Pt B Pt Pt B Pt Pt B Pt Pt B Pt Pt B Pt Pt B Pt Pt B Pt Pt B Pt Pt B Pt Pt B Pt Pt B Pt Pt B Nb Nb Nb Nb Nb Nb Nb Nb Nb Nb Nb Nb Nb Nb Nb Nb Nb Nb Nb Nb Nb Nb Nb Nb Nb Nb Nb Nb Nb Nb Nb Nb Nb Nb Nb Nb Nb Nb Nb Nb Nb Nb Nb Nb Nb Nb Nb Nb Nb Nb Nb Nb Nb Nb Nb Nb Nb Nb Nb Nb Nb Nb Nb Nb Nb Nb Nb Nb Nb Nb Nb Nb Nb Nb Nb Nb Nb Nb Nb Nb", "substrate_atoms": 120, "positions_from_the_learned_potential_A": [[-5.84, 3.95, 7.02], [-5.84, 1.16, 7.02], [-5.85, 7.72, 7.09], [-7.31, 6.33, 7.53], [-7.31, 9.11, 7.52], [-7.3, 2.56, 6.69], [-7.31, 4.0, 9.45], [-7.3, 1.15, 9.45], [-7.31, 7.74, 9.29], [-8.77, 6.38, 10.18], [-8.78, 9.11, 10.18], [-8.77, 2.58, 10.12], [-5.85, 3.97, 11.88], [-5.85, 1.2, 11.88], [-5.85, 7.74, 11.88], [-7.31, 6.36, 12.73], [-7.31, 9.13, 12.73], [-7.31, 2.58, 12.73], [-7.25, 3.98, 14.39], [-7.17, 1.22, 14.4], [-7.31, 7.74, 14.39], [-8.79, 6.39, 15.13], [-8.78, 9.16, 15.21], [-8.77, 2.58, 15.07], [-6.05, 4.03, 17.17], [-5.91, 1.33, 17.45], [-5.83, 7.7, 16.93], [-7.43, 6.36, 17.6], [-7.21, 9.1, 17.61], [-7.74, 2.65, 17.85], [-2.92, 3.95, 7.02], [-2.92, 1.16, 7.02], [-2.93, 7.72, 7.09], [-4.39, 6.33, 7.53], [-4.39, 9.11, 7.52], [-4.38, 2.56, 6.69], [-4.38, 4.0, 9.45], [-4.38, 1.15, 9.45], [-4.39, 7.74, 9.29], [-5.85, 6.38, 10.18], [-5.85, 9.11, 10.18], [-5.84, 2.58, 10.12], [-2.92, 3.97, 11.88], [-2.92, 1.2, 11.88], [-2.92, 7.74, 11.88], [-4.38, 6.36, 12.73], [-4.38, 9.13, 12.73], [-4.38, 2.58, 12.73], [-4.37, 3.95, 14.48], [-4.37, 1.24, 14.54], [-4.36, 7.71, 14.4], [-5.84, 6.32, 15.22], [-5.83, 9.09, 15.14], [-5.82, 2.62, 15.46], [-2.93, 3.97, 17.1], [-2.91, 1.18, 17.11], [-2.86, 7.74, 16.95], [-4.37, 6.41, 17.69], [-4.35, 9.23, 17.57], [-4.48, 2.9, 18.0], [0.0, 3.95, 7.02], [0.0, 1.16, 7.02], [-0.0, 7.72, 7.09], [-1.46, 6.33, 7.53], [-1.47, 9.11, 7.52], [-1.46, 2.56, 6.69], [-1.46, 4.0, 9.45], [-1.46, 1.15, 9.45], [-1.47, 7.74, 9.29], [-2.92, 6.38, 10.18], [-2.93, 9.11, 10.18], [-2.92, 2.58, 10.12], [-0.0, 3.97, 11.88], [-0.0, 1.2, 11.88], [-0.0, 7.74, 11.88], [-1.46, 6.36, 12.73], [-1.46, 9.13, 12.73], [-1.46, 2.58, 12.73], [-1.47, 3.93, 14.54], [-1.47, 1.21, 14.48], [-1.47, 7.74, 14.4], [-2.92, 6.35, 15.23], [-2.91, 9.15, 15.16], [-2.92, 2.58, 15.43], [0.08, 3.82, 17.46], [0.22, 1.12, 17.16], [-0.07, 7.74, 16.94], [-1.4, 6.23, 17.66], [-1.52, 9.23, 17.66], [-1.34, 2.23, 18.01], [-8.77, 3.95, 7.02], [-8.77, 1.16, 7.02], [-8.77, 7.72, 7.09], [1.46, 6.33, 7.53], [1.46, 9.11, 7.52], [-10.23, 2.56, 6.69], [-10.23, 4.0, 9.45], [-10.23, 1.15, 9.45], [1.46, 7.74, 9.29], [-0.0, 6.38, 10.18], [-0.01, 9.11, 10.18], [0.0, 2.58, 10.12], [-8.77, 3.97, 11.88], [-8.77, 1.2, 11.88], [-8.77, 7.74, 11.88], [1.46, 6.36, 12.73], [1.46, 9.13, 12.73], [-10.23, 2.58, 12.73], [-10.37, 3.94, 14.41], [-10.29, 1.19, 14.39], [1.43, 7.77, 14.4], [-0.02, 6.33, 15.15], [-0.01, 9.14, 15.23], [-0.02, 2.53, 15.47], [-8.85, 4.06, 16.69], [-8.68, 1.09, 16.68], [-8.8, 7.78, 16.92], [1.41, 6.26, 17.56], [1.44, 9.08, 17.68], [-9.79, 2.5, 17.85], [-7.56, 9.35, 29.15], [-7.29, 7.74, 26.9], [-7.56, 9.35, 24.53], [-7.29, 7.73, 22.25], [-7.69, 9.53, 20.06], [-9.57, 7.41, 29.15], [-9.3, 5.8, 26.9], [-9.57, 7.42, 24.53], [-9.26, 5.77, 22.13], [-9.4, 7.4, 19.85], [-3.0, 9.99, 29.15], [-2.72, 8.38, 26.9], [-3.0, 10.0, 24.53], [-2.75, 8.39, 22.21], [-3.07, 9.95, 19.89], [-5.01, 8.06, 29.15], [-4.73, 6.45, 26.9], [-5.01, 8.06, 24.53], [-4.72, 6.43, 22.19], [-5.16, 8.08, 19.88], [-7.02, 6.12, 29.15], [-6.74, 4.51, 26.9], [-7.02, 6.13, 24.53], [-6.73, 4.42, 22.2], [-6.87, 5.93, 20.03], [-9.03, 4.19, 29.15], [-8.75, 2.58, 26.9], [-9.03, 4.19, 24.53], [-8.76, 2.58, 22.03], [-8.96, 4.15, 19.49], [-11.04, 2.25, 29.15], [-10.76, 0.64, 26.9], [-11.04, 2.25, 24.53], [-10.78, 0.73, 22.21], [0.58, 2.32, 19.78], [-0.44, 8.7, 29.15], [-0.16, 7.09, 26.9], [-0.44, 8.71, 24.53], [-0.14, 7.09, 22.2], [-0.32, 8.6, 19.92], [-2.45, 6.77, 29.15], [-2.17, 5.16, 26.9], [-2.45, 6.77, 24.53], [-2.17, 5.15, 22.14], [-2.56, 6.9, 19.91], [-4.46, 4.83, 29.15], [-4.18, 3.22, 26.9], [-4.46, 4.84, 24.53], [-4.18, 3.19, 22.14], [-4.41, 4.71, 19.76], [-6.47, 2.9, 29.15], [-6.19, 1.29, 26.9], [-6.47, 2.9, 24.53], [-6.23, 1.27, 22.15], [-6.39, 2.83, 19.77], [-8.48, 0.96, 29.15], [-5.28, 9.68, 26.9], [-8.48, 0.96, 24.53], [-5.32, 9.71, 22.15], [-8.55, 1.0, 19.49], [0.11, 5.48, 29.15], [0.38, 3.87, 26.9], [0.11, 5.48, 24.53], [0.41, 3.89, 22.14], [0.17, 5.53, 19.89], [-1.9, 3.54, 29.15], [-1.63, 1.93, 26.9], [-1.9, 3.55, 24.53], [-1.64, 1.96, 22.14], [-1.92, 3.65, 19.74], [-3.91, 1.6, 29.15], [-0.71, 10.32, 26.9], [-3.91, 1.61, 24.53], [-3.64, 0.0, 22.15], [-3.9, 1.5, 19.74], [-1.35, 0.31, 29.15], [1.85, 9.03, 26.9], [-1.35, 0.32, 24.53], [1.83, 9.05, 22.19], [-1.4, 0.43, 19.77]], "relaxed_positions_A": [[-5.84, 3.95, 7.02], [-5.84, 1.16, 7.02], [-5.85, 7.72, 7.09], [-7.31, 6.33, 7.53], [-7.31, 9.11, 7.52], [-7.3, 2.56, 6.69], [-7.31, 4.0, 9.45], [-7.3, 1.15, 9.45], [-7.31, 7.74, 9.29], [-8.77, 6.38, 10.18], [-8.78, 9.11, 10.18], [-8.77, 2.58, 10.12], [-5.85, 3.97, 11.88], [-5.85, 1.2, 11.88], [-5.85, 7.74, 11.88], [-7.31, 6.36, 12.73], [-7.31, 9.13, 12.73], [-7.31, 2.58, 12.73], [-7.24, 3.97, 14.4], [-7.17, 1.23, 14.43], [-7.31, 7.74, 14.39], [-8.8, 6.38, 15.14], [-8.77, 9.16, 15.21], [-8.77, 2.58, 15.08], [-6.01, 3.99, 17.14], [-5.94, 1.32, 17.52], [-5.82, 7.68, 16.93], [-7.44, 6.35, 17.58], [-7.18, 9.12, 17.59], [-7.67, 2.7, 17.89], [-2.92, 3.95, 7.02], [-2.92, 1.16, 7.02], [-2.93, 7.72, 7.09], [-4.39, 6.33, 7.53], [-4.39, 9.11, 7.52], [-4.38, 2.56, 6.69], [-4.38, 4.0, 9.45], [-4.38, 1.15, 9.45], [-4.39, 7.74, 9.29], [-5.85, 6.38, 10.18], [-5.85, 9.11, 10.18], [-5.84, 2.58, 10.12], [-2.92, 3.97, 11.88], [-2.92, 1.2, 11.88], [-2.92, 7.74, 11.88], [-4.38, 6.36, 12.73], [-4.38, 9.13, 12.73], [-4.38, 2.58, 12.73], [-4.33, 3.94, 14.48], [-4.39, 1.23, 14.59], [-4.37, 7.71, 14.39], [-5.84, 6.33, 15.22], [-5.82, 9.11, 15.14], [-5.81, 2.65, 15.4], [-2.84, 3.93, 17.21], [-2.99, 1.22, 17.21], [-2.87, 7.71, 16.91], [-4.36, 6.38, 17.67], [-4.32, 9.21, 17.56], [-4.47, 2.9, 18.06], [0.0, 3.95, 7.02], [0.0, 1.16, 7.02], [-0.0, 7.72, 7.09], [-1.46, 6.33, 7.53], [-1.47, 9.11, 7.52], [-1.46, 2.56, 6.69], [-1.46, 4.0, 9.45], [-1.46, 1.15, 9.45], [-1.47, 7.74, 9.29], [-2.92, 6.38, 10.18], [-2.93, 9.11, 10.18], [-2.92, 2.58, 10.12], [0.0, 3.97, 11.88], [0.0, 1.2, 11.88], [0.0, 7.74, 11.88], [-1.46, 6.36, 12.73], [-1.46, 9.13, 12.73], [-1.46, 2.58, 12.73], [-1.46, 3.93, 14.59], [-1.51, 1.22, 14.48], [-1.46, 7.74, 14.39], [-2.93, 6.34, 15.21], [-2.9, 9.16, 15.13], [-2.92, 2.58, 15.45], [0.1, 3.84, 17.52], [0.18, 1.17, 17.15], [-0.05, 7.78, 16.91], [-1.38, 6.27, 17.62], [-1.54, 9.22, 17.62], [-1.36, 2.26, 18.06], [-8.77, 3.95, 7.02], [-8.77, 1.16, 7.02], [-8.77, 7.72, 7.09], [1.46, 6.33, 7.53], [1.46, 9.11, 7.52], [-10.23, 2.56, 6.69], [-10.23, 4.0, 9.45], [-10.23, 1.15, 9.45], [1.46, 7.74, 9.29], [-0.0, 6.38, 10.18], [-0.01, 9.11, 10.18], [0.0, 2.58, 10.12], [-8.77, 3.97, 11.88], [-8.77, 1.2, 11.88], [-8.77, 7.74, 11.88], [1.46, 6.36, 12.73], [1.46, 9.13, 12.73], [-10.23, 2.58, 12.73], [-10.36, 3.93, 14.43], [-10.29, 1.19, 14.4], [1.45, 7.77, 14.39], [-0.02, 6.33, 15.13], [0.0, 9.14, 15.21], [-0.03, 2.51, 15.4], [-8.85, 4.02, 16.74], [-8.68, 1.14, 16.74], [-8.8, 7.8, 16.92], [1.4, 6.28, 17.56], [1.44, 9.11, 17.67], [-9.86, 2.46, 17.89], [-7.57, 9.35, 29.15], [-7.3, 7.74, 26.9], [-7.57, 9.36, 24.53], [-7.3, 7.74, 22.26], [-7.65, 9.48, 20.04], [-9.58, 7.42, 29.15], [-9.31, 5.81, 26.9], [-9.58, 7.42, 24.53], [-9.31, 5.78, 22.17], [-9.47, 7.42, 19.88], [-3.0, 10.0, 29.15], [-2.73, 8.39, 26.9], [-3.0, 10.0, 24.53], [-2.73, 8.4, 22.23], [-3.02, 9.96, 19.88], [-5.01, 8.06, 29.15], [-4.74, 6.45, 26.9], [-5.01, 8.07, 24.53], [-4.72, 6.45, 22.22], [-5.12, 8.07, 19.89], [-7.02, 6.13, 29.15], [-6.75, 4.52, 26.9], [-7.02, 6.13, 24.53], [-6.76, 4.46, 22.22], [-6.94, 6.01, 20.03], [-9.03, 4.19, 29.15], [-8.76, 2.58, 26.9], [-9.03, 4.19, 24.53], [-8.76, 2.58, 22.07], [-8.99, 4.17, 19.58], [-11.04, 2.25, 29.15], [-10.77, 0.64, 26.9], [-11.04, 2.26, 24.53], [-10.76, 0.7, 22.22], [0.55, 2.31, 19.8], [-0.44, 8.71, 29.15], [-0.17, 7.1, 26.9], [-0.45, 8.71, 24.53], [-0.17, 7.09, 22.23], [-0.35, 8.65, 19.9], [-2.45, 6.77, 29.15], [-2.18, 5.16, 26.9], [-2.45, 6.78, 24.53], [-2.17, 5.17, 22.2], [-2.55, 6.84, 19.9], [-4.46, 4.84, 29.15], [-4.19, 3.23, 26.9], [-4.46, 4.84, 24.53], [-4.19, 3.2, 22.2], [-4.42, 4.76, 19.82], [-6.47, 2.9, 29.15], [-6.2, 1.29, 26.9], [-6.47, 2.9, 24.53], [-6.22, 1.28, 22.18], [-6.38, 2.85, 19.8], [-8.48, 0.96, 29.15], [-5.29, 9.68, 26.9], [-8.48, 0.97, 24.53], [-5.28, 9.7, 22.17], [-8.52, 1.0, 19.59], [0.1, 5.48, 29.15], [0.38, 3.87, 26.9], [0.1, 5.49, 24.53], [0.4, 3.88, 22.18], [0.12, 5.53, 19.88], [-1.91, 3.54, 29.15], [-1.63, 1.93, 26.9], [-1.91, 3.55, 24.53], [-1.63, 1.96, 22.2], [-1.94, 3.61, 19.87], [-3.92, 1.61, 29.15], [-0.72, 10.32, 26.9], [-3.92, 1.61, 24.53], [-3.66, -0.01, 22.2], [-3.88, 1.55, 19.86], [-1.36, 0.32, 29.15], [1.84, 9.03, 26.9], [-1.36, 0.32, 24.53], [1.82, 9.04, 22.22], [-1.41, 0.4, 19.82]], "largest_force_eV_per_A": 0.071}, "run_times": ["structure search with the learned potential PET-MAD and D3 (200 atoms): 422 s on 16 vCPUs (AMD EPYC).", "r²SCAN+rVV10 relaxation of a slab in our DFT code, 3 runs (80 to 200 atoms): 88 to 1,048 s each on 16 vCPUs (AMD EPYC).", "r²SCAN+rVV10 single point of a slab in our DFT code (200 atoms): 297 s on 60 vCPUs (AMD EPYC).", "r²SCAN+rVV10 single point of a slab in our DFT code, 2 runs (80 to 120 atoms): 166 to 277 s each on 16 vCPUs (AMD EPYC)."]}